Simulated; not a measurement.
{"formula": "Rb2CaCeSe4", "space_group": "P2/m", "property": "orbital make-up of the electronic states", "method": {"name": "r²SCAN+rVV10, with Löwdin's projections of the states", "program": "our DFT code", "known_error": "In our tests on 61 crystals, our DFT code and VASP agreed within 0.05 eV on a centre and 1 point on a share nine times in ten, but another choice of orbitals often changes a share by 10 to 60% of itself, and typically moves a centre by 0.1 eV, or by 0.3 for an early metal's d and 0.7 for a metal's p."}, "notes": ["Our DFT code projects the states on free atoms' orbitals, made orthogonal by Löwdin's method, and our own script averages over energy, so counts and shares are approximate.", "A shell's centre is the mean energy of the middle 80% of its filled states, over all its element's atoms, and its marks are the means around their 10% and 90% points. Its count includes its share of the bonds, so a formally empty shell has one too.", "Energies are from the valence-band top, and states are counted down to −12 eV, or −17 for Rb 4p, Ce 5d and Se 4p. A shell may have gaps between its marks, so its centre is a mean and needn't be a level. Weight in a distant band can pull a mark far out, and the centre too.", "The shares of the highest filled and the lowest empty state are means over any states that are degenerate with them. Those within 0.3 eV can differ, since a flatter band nearby can outweigh that state.", "The rest of the states lies in shells that aren't named, such as most elements' outer s, or in no orbital, as between the atoms. Most metals' empty p shells aren't projected on, so their neighbours' counts and shares take in part of that weight.", "The empty d shell of Ca is projected on for the shares, and not for the counts.", "The d shells of Ca and Ce are wide enough to take in part of the neighbours' states, so their weight in the filled states can be too high.", "These states are calculated without spin–orbit coupling, which would split Ce 4f, Rb 4p and Se 4p.", "The remaining notes are on the crystal's structure and ground state.", "r²SCAN leaves the 4f electron of trivalent Ce at the Fermi level, which can make an insulator a metal. A partly filled 4f shell has several states in r²SCAN, and a calculation can end in one that is up to 0.1 eV per atom above the lowest."], "caution": "The crystal's structure or ground state is in some doubt; see the notes after the results.", "values": {"filled_shells": {"Rb 4p": {"electrons_per_atom": 6.0, "centre_eV": -10.31, "lower_mark_eV": -10.9, "upper_mark_eV": -10.0}, "Ce 5d": {"electrons_per_atom": 2.1, "centre_eV": null, "lower_mark_eV": null, "upper_mark_eV": -1.1}, "Ce 4f": {"electrons_per_atom": 1.0, "centre_eV": -0.64, "lower_mark_eV": -1.3, "upper_mark_eV": -0.3}, "Se 4p": {"electrons_per_atom": 4.9, "centre_eV": -1.2, "lower_mark_eV": -2.2, "upper_mark_eV": -0.4}}, "shares_within_0.3_eV_of_the_valence_band_top_percent": {"Se 4p": 84, "Ce 4f": 11, "Ca 3d": 1, "Ce 5d": 1, "the rest": 2}, "shares_within_0.3_eV_of_the_conduction_band_bottom_percent": {"Ce 4f": 97, "Se 4p": 2}, "shares_of_the_highest_filled_state_percent": {"Se 4p": 96, "Ce 5d": 1, "the rest": 3}, "shares_of_the_lowest_empty_state_percent": {"Ce 4f": 99, "the rest": 1}}, "structure": {"cell": {"a": 7.372, "b": 4.328, "c": 8.236, "beta": 107.53}, "sites": [["Rb", "1a", 0, 0, 0], ["Rb", "1e", 0.5, 0.5, 0], ["Ca", "1f", 0, 0.5, 0.5], ["Ce", "1g", 0.5, 0, 0.5], ["Se", "2m", 0.246, 0, 0.6976], ["Se", "2n", 0.2764, 0.5, 0.3022]], "relaxed_in": "r²SCAN+rVV10", "starting_structure": "a calculated one from the Alexandria database"}, "ground_state": {"method": "r²SCAN+rVV10", "program": "our DFT code", "energy_above_hull_meV_per_atom": 11, "magnetic_order": "none"}, "notes_on_the_results": {"notes": ["Part of Ce 5d lies far down, among the s bands, which pull its lower mark down to −11.0 eV, and can pull its centre too, which comes out at −2.65 eV, so neither is given as a value.", "The highest energy at which Rb 4p holds most of the states is −9.76 eV, and the next band begins 7.00 eV above that.", "The remaining notes are on the crystal's structure and ground state.", "At its size, the gap in r²SCAN+rVV10 is typically 20 to 40% too narrow, by our tests, and can be under half the real one.", "Its Ce comes out tetravalent, with no moment, which is doubtful in a compound without N, O, F or Cl: in our tests Ce was trivalent in all 30 such compounds that had a gap and a measured structure, though most of their formulas ask for that. So the real crystal, if it exists, may have moments on Ce, and then a narrower gap or none, whatever the method's usual error."]}, "run_times": {"this_property": ["Our DFT code, r²SCAN+rVV10 single point with density of states, 2 runs (8 atoms, 112 k-points, 728-point k-mesh for the density of states): 18 to 21 s each on 16 vCPUs (AMD EPYC).", "Of these, the runs added for the analysis of the shells (methods run: r²SCAN+rVV10) used 5.6 vCPU-minutes.", "Of these, the runs added for the analysis of the band edges (methods run: r²SCAN+rVV10) used 4.8 vCPU-minutes.", "A calculation may also rest on runs that weren't added for it."]}}